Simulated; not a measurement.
{"layers_of": "MeCp", "formula": "C6H7", "series": "Only the coverage changes.", "abbreviations": {"MeCp": "methylcyclopentadienyl, C6H7"}, "face": "Ir(211)", "about": "Part of a network of reactions for the thermal atomic layer deposition of Ir on itself. The slab was cut from the crystal at rev-vdW-DF2's lattice (a = 3.859 Å), and is 8.5 Å thick, with its lowest 50% of atoms held. It has (111) terraces three atoms wide, between (100) steps. In rev-vdW-DF2's tests of this slab with Cl, CO and an adatom, a finer k-mesh than the energies' moved an energy of adsorption by up to 0.008 eV (0.4%), a wider cell (where the site was the same) by 0.009 eV (0.5%), and more held layers by 0.02 eV (1.2%), where the percentages are of those energies' mean size.", "method": "Plane-wave PAW DFT in our DFT code. rev-vdW-DF2 made the structures and vibrations, from starts that learned potentials proposed, and r²SCAN+rVV10, optB88-vdW and RPBE are single points on those structures. optB88-vdW is close kin to rev-vdW-DF2, so their agreement shows little. RPBE has no dispersion, so it binds large fragments too weakly, to the slab and to each other. A star marks what is adsorbed. Energies are electronic, with no zero-point energy unless they say so. PET-MAD ran with D3 dispersion. The slab is Ir72, with its lowest 36 atoms held, in a cell of 1.09 nm² by 27.5 Å, with a dipole correction. Its k-mesh is 2×2 shifted for structures and 3×3 shifted for energies, which are extrapolated from a Gaussian smearing of 0.2 eV. Each energy had a search for lower electronic states. rev-vdW-DF2's also tested for a magnet, and the other methods have spin only where it found one. Each layer is the lowest that was found with every copy whole and touching the slab, and with no atom of the slab over about 1.8 Å from its site. It has to repeat with the cell, so an order that doesn't fit is missed. Copies may not come within bonding distance, of about 1.25 single bonds, except by metal, Si or B atoms, or as bare P. Nothing here tests a layer against breaking up, or against a compound of the film. The cell holds only a few copies, and some counts can't pack evenly in it. So where the binding jumps, and by how much, depends on the cell as well as on the ligand. ", "known_errors": ["Against 9 binding energies of H, O and small molecules on Ru, Rh and Ir, derived from measurements, the mean absolute error was 0.33 eV (29% of the mean size) in rev-vdW-DF2, 0.49 (43%) in r²SCAN+rVV10, 0.33 (29%) in optB88-vdW and 0.29 (25%) in RPBE. In rev-vdW-DF2, all of them were too strong. RPBE's error is mostly that of NH₃ and two alkanes, which it binds too weakly or not at all. In rev-vdW-DF2, 7 differences between them of over 0.2 eV (0.61 on average) were 25% off, and 100% had the right sign. So rev-vdW-DF2 missed our pass mark (0.2 eV and 25%, with differences under 50% off and 85% right in sign). Trends between faces are barely tested. No measured case had a halogen, a precursor or a large ligand, or was on Mo or a compound.", "Against the 7 densest layers seen in vacuum on Ru and Rh, the mean absolute error was 0.10 of a layer (17% of the mean size) in rev-vdW-DF2, 0.14 (23%) in r²SCAN+rVV10, 0.10 (17%) in optB88-vdW and 0.08 (14%) in RPBE. Ours end where one more molecule binds by under 30 kT, partly at assumed temperatures, and Cl's and Br's were 56% and 31% too dense in rev-vdW-DF2, though slow sticking may limit the measured ones. Against 2 measured falls of binding with coverage on Ru, the mean absolute error was 0.18 eV (41% of the mean size) in rev-vdW-DF2, 0.15 (34%) in r²SCAN+rVV10, 0.18 (40%) in optB88-vdW and 0.07 (16%) in RPBE. So rev-vdW-DF2 met our pass mark (20% in the layers, and 0.2 eV and 50% in the falls). No measured case was of a large ligand, or on Mo or a compound.", "For 42 random fragments and faces, a search twice as long from another seed differed by 0.010 eV a copy on average over 216 counts (4% of their mean change with coverage), and 0.24 at worst, where no atom of the slab had moved by over 0.8 Å. Where one had, it was 0.037 eV a copy on average over 69 counts (11% of their mean change with coverage), and 0.23 at worst.", "In 54 random cases with no spin in the narrower cells, VASP's r²SCAN+rVV10 gave the changes in a copy's mean energy with coverage within 0.011 eV of this program's on average (2.4% of their mean size), and 0.05 eV at worst."], "search": "At each count the learned potential PET-MAD began 80 to 96 relaxations, of ordered and random arrangements and of changes to the lowest. Another learned potential also ranked the lowest, with short anneals. DFT relaxed up to 5 of each count, and a lower one may exist.", "reaction": "6 CH4(g) → (MeCp)* + 8.5 H2(g)", "how_to_read": "A further copy's energy is the mean for those added since the row before. Structures have z from the clean slab's highest atom, and leave out H. Distances between copies leave out H.", "clean_face_in_rev-vdW-DF2": {"sides_Å": [[10.57, 0.0], [-2.11, 10.35]], "repeats_of_its_smallest_cell": 6, "work_function_eV": 5.53, "highest_atoms_Å": "Ir 5.99 0.87 -2.24; Ir 5.99 9.50 -2.24; Ir 3.88 2.59 -2.25; Ir 8.11 7.77 -2.24; Ir -0.35 6.05 -2.25; Ir 1.77 4.32 -2.24; Ir 0.00 8.63 -1.35; Ir 2.11 6.90 -1.35; Ir 0.00 0.00 -1.35; Ir 4.23 5.18 -1.35; Ir 6.34 3.45 -1.35; Ir 8.45 1.72 -1.35; Ir 2.45 9.48 -0.72; Ir 4.57 7.75 -0.72; Ir 2.45 0.85 -0.72; Ir 6.68 6.03 -0.72; Ir 8.79 4.30 -0.72; Ir 0.34 2.57 -0.72; Ir 4.87 1.65 0.00; Ir 6.98 -0.08 0.00; Ir 2.76 3.38 0.00; Ir 6.98 8.55 0.00; Ir -1.47 6.83 0.00; Ir 0.64 5.10 0.00"}, "layers": [{"copies": 1, "per_nm²": 0.9, "each_further_copy_eV": {"rev-vdW-DF2": 3.53, "r²SCAN+rVV10": 3.98, "optB88-vdW": 3.64, "RPBE": 5.6, "range": "2.07 eV, 49% of their mean size (0.45 eV without RPBE)", "signs": "agree"}, "in_rev-vdW-DF2": {"copies_by_their_bonds": {"C to 1 Ir (×5)": 1}, "bonds_to_the_slab_Å": {"C–Ir": "2.15 to 2.23"}, "mean_bader_charge_e": -0.1, "work_function_eV": 4.61, "largest_move_of_a_slab_atom_Å": 0.13, "structure_Å": "C 7.93 9.49 2.90; C 6.67 9.15 2.16; C 5.51 10.07 2.14; C 4.32 9.31 1.88; C 4.69 7.88 1.59; C 6.16 7.83 1.89"}}, {"copies": 2, "per_nm²": 1.8, "each_further_copy_eV": {"rev-vdW-DF2": 3.81, "r²SCAN+rVV10": 4.3, "optB88-vdW": 3.9, "RPBE": 5.98, "range": "2.17 eV, 48% of their mean size (0.49 eV without RPBE)", "signs": "agree"}, "mean_of_all_copies_eV": {"rev-vdW-DF2": 3.67, "r²SCAN+rVV10": 4.14, "optB88-vdW": 3.77, "RPBE": 5.79}, "in_rev-vdW-DF2": {"copies_by_their_bonds": {"C to 1 Ir (×5)": 2}, "bonds_to_the_slab_Å": {"C–Ir": "2.14 to 2.22"}, "to_the_nearest_other_copy_Å": "4.07", "mean_bader_charge_e": -0.19, "work_function_eV": 4.04, "largest_move_of_a_slab_atom_Å": 0.13, "structure_Å": "C 7.96 9.36 2.93; C 6.69 9.11 2.16; C 5.57 10.07 2.14; C 4.35 9.34 1.89; C 4.67 7.91 1.59; C 6.14 7.81 1.88; C 3.73 4.19 2.93; C 2.47 3.93 2.16; C 1.34 4.89 2.14; C 0.12 4.17 1.89; C 0.44 2.73 1.59; C 1.91 2.63 1.88"}}, {"copies": 3, "per_nm²": 2.7, "each_further_copy_eV": {"rev-vdW-DF2": 4.48, "r²SCAN+rVV10": 4.92, "optB88-vdW": 4.54, "RPBE": 7.09, "range": "2.61 eV, 50% of their mean size (0.44 eV without RPBE)", "signs": "agree"}, "mean_of_all_copies_eV": {"rev-vdW-DF2": 3.94, "r²SCAN+rVV10": 4.4, "optB88-vdW": 4.03, "RPBE": 6.23}, "in_rev-vdW-DF2": {"copies_by_their_bonds": {"C to 1 Ir (×5)": 3}, "bonds_to_the_slab_Å": {"C–Ir": "2.13 to 2.42"}, "to_the_nearest_other_copy_Å": "3.24 to 3.27", "mean_bader_charge_e": -0.2, "work_function_eV": 3.64, "largest_move_of_a_slab_atom_Å": 0.16, "structure_Å": "C -0.97 3.71 2.68; C -0.41 5.01 2.20; C 0.97 5.40 2.24; C 1.03 6.75 1.74; C -0.33 7.34 1.81; C -1.24 6.24 2.09; C 3.02 0.33 2.70; C 3.70 1.57 2.23; C 5.10 1.88 2.27; C 5.23 3.23 1.78; C 3.90 3.88 1.82; C 2.94 2.82 2.10; C 7.82 9.49 3.06; C 6.66 9.12 2.18; C 5.52 10.05 2.12; C 4.33 9.28 1.85; C 4.69 7.86 1.58; C 6.16 7.80 1.88"}}, {"copies": 4, "per_nm²": 3.7, "each_further_copy_eV": {"rev-vdW-DF2": 7.21, "r²SCAN+rVV10": 7.86, "optB88-vdW": 7.21, "RPBE": 10.33, "range": "3.12 eV, 38% of their mean size (0.65 eV without RPBE)", "signs": "agree"}, "mean_of_all_copies_eV": {"rev-vdW-DF2": 4.75, "r²SCAN+rVV10": 5.27, "optB88-vdW": 4.82, "RPBE": 7.25}, "in_rev-vdW-DF2": {"copies_by_their_bonds": {"C to 1 Ir (×5)": 2, "C to 1 Ir (×3)": 1, "C to 1 Ir (×4)": 1}, "bonds_to_the_slab_Å": {"C–Ir": "2.05 to 2.42"}, "to_the_nearest_other_copy_Å": "2.79 to 3.12", "mean_bader_charge_e": -0.26, "work_function_eV": 3.62, "largest_move_of_a_slab_atom_Å": 0.22, "structure_Å": "C 5.78 5.95 3.71; C 6.80 6.74 2.96; C 8.14 6.42 2.80; C 8.86 7.50 2.14; C 7.86 8.61 2.04; C 6.60 8.07 2.45; C 0.62 2.91 3.63; C 1.42 3.87 2.82; C 2.77 3.71 2.41; C 3.19 4.87 1.65; C 2.03 5.79 1.64; C 0.95 5.13 2.35; C 7.79 0.97 3.06; C 7.41 1.33 1.63; C 6.24 2.31 1.58; C 6.75 3.57 0.98; C 8.25 3.51 1.05; C 8.55 2.04 0.94; C 3.18 8.87 2.61; C 2.24 9.57 1.67; C 1.91 11.02 1.87; C 0.45 11.13 1.59; C -0.02 9.90 1.09; C 1.08 8.93 1.11"}}], "denser_layers": "With 5 copies PET-MAD's relaxations left no such layer: two copies came within bonding distance (23 starts); a copy rose out of contact with the slab (8 starts); a copy broke up (1 start). DFT didn't try that count. Beyond 3 in the cell further copies bind over 3.5 eV more weakly than a lone one in rev-vdW-DF2, so those rows are forced packings. A real layer may saturate well before that.", "whether_the_methods_agree_on_further_copies": {"margin_eV": 0.05, "on_each_member's_sign": {"agree": 4, "disagree": 0}, "on_each_pair's_order": {"agree": 6, "disagree": 0}}, "run_times": ["a search for a fragment's layers with the learned potential PET-MAD (150 atoms): 2,279 s on 16 vCPUs (AMD EPYC).", "anneals by molecular dynamics, and relaxations with a learned potential, and not DFT, 4 runs (85 to 124 atoms): 89 to 192 s each on one shared H100.", "relaxations with a learned potential, and not DFT, 4 runs (85 to 124 atoms): 2 to 3 s each on one shared H100.", "rev-vdW-DF2 relaxation of a slab in our DFT code, 19 runs (72 to 124 atoms): 37 to 448 s each on 16 vCPUs (AMD EPYC).", "rev-vdW-DF2 single point on a slab in our DFT code, with a search for lower electronic states, 6 runs (72 to 124 atoms): 43 to 625 s each on 16 vCPUs (AMD EPYC).", "r²SCAN+rVV10 single point on a slab in our DFT code, with a search for lower electronic states, 5 runs (72 to 124 atoms): 254 to 313 s each on 16 vCPUs (AMD EPYC).", "optB88-vdW single point on a slab in our DFT code, with a search for lower electronic states, 5 runs (72 to 124 atoms): 67 to 96 s each on 16 vCPUs (AMD EPYC).", "RPBE single point on a slab in our DFT code, with a search for lower electronic states, 5 runs (72 to 124 atoms): 53 to 68 s each on 16 vCPUs (AMD EPYC)."]}